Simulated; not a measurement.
{"formula": "MnPuF6", "space_group": "Fm-3m", "property": "Bader charges", "method": {"name": "r²SCAN+U (U = 1.7 eV on Mn and 1 eV on Pu), with Bader's analysis of the density", "program": "our DFT code", "known_error": "In our tests on over 100 crystals, our DFT code's and VASP's mean charges of an element differed by 0.01 e in the median, and by about 0.3 e at most, in perchlorates, where our DFT code's match a calculation with all the electrons."}, "notes": ["A Bader charge is not an oxidation state: in a salt it's usually smaller, and in an alloy it also counts how the atoms share the space.", "Our own script averages the atoms' charges, and gives any maximum of the density on a bond between two like atoms of a non-metal or metalloid to those atoms.", "The values leave out spin–orbit coupling.", "The remaining notes are on the crystal's structure and ground state.", "An order of f orbitals can distort a crystal far more here than it really does.", "In our tests on five chlorides and bromides, the gap in r²SCAN with a U was up to 1.5 eV too narrow. We have tested no fluoride, whose gap may be several eV too narrow.", "r²SCAN+U can choose the wrong magnetic order, or give one to a crystal that really has none."], "caution": "The crystal's structure or ground state is in some doubt; see the notes after the results.", "values": {"mean_charges_e": {"Mn": 1.75, "Pu": 2.75, "F": -0.75}, "mean_basin_volumes_Å3": {"Mn": 9.6, "Pu": 16.9, "F": 17.3}}, "structure": {"cell": {"a": 8.512}, "sites": [["Mn", "4a", 0, 0, 0], ["Pu", "4b", 0.5, 0.5, 0.5], ["F", "24e", 0.2449, 0, 0]], "relaxed_in": "r²SCAN+U (U = 1.7 eV on Mn and 1 eV on Pu)", "starting_structure": "a calculated one from the Alexandria database"}, "ground_state": {"method": "r²SCAN+U", "program": "our DFT code", "energy_above_hull_meV_per_atom": 47, "magnetic_order": "ferromagnetic"}, "notes_on_the_results": {"notes": ["The basins leave out 16% of the cell, where the density is under 0.001 electrons per bohr³.", "The remaining notes are on the crystal's structure and ground state.", "The ground state's moments on plutonium are the spins alone, without the orbital moments that spin–orbit coupling brings. The real moments on plutonium, and their order, may be quite different, or they may vanish.", "An order of the f orbitals strains the crystal by up to 2.6% and shifts atoms by up to 0.03 Å, which is averaged out in the structure that is given."]}, "run_times": {"this_property": ["Our DFT code, r²SCAN+U single point with Bader charges (8 atoms, 8×8×8 k-mesh, spin-polarised): 99 s on 4 vCPUs (Intel Xeon)."]}}